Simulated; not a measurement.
{"formula": "C6H4Cl5NSTe2", "space_group": "P-1", "property": "Bader charges", "method": {"name": "r²SCAN+rVV10, with Bader's analysis of the density", "program": "our DFT code", "known_error": "In our tests on over 100 crystals, our DFT code's and VASP's mean charges of an element differed by 0.01 e in the median, and by about 0.3 e at most, in perchlorates, where our DFT code's match a calculation with all the electrons."}, "notes": ["Sites are numbered by element in the order of the structure's list, and are given only where an element's atoms differ by 0.05 e or more.", "A Bader charge is not an oxidation state: in a salt it's usually smaller, and in an alloy it also counts how the atoms share the space.", "Our own script averages the atoms' charges, and gives any maximum of the density on a bond between two like atoms of a non-metal or metalloid to those atoms.", "The values leave out spin–orbit coupling."], "caution": "The crystal's structure or ground state is in some doubt; see the notes after the results.", "structure": {"cell": {"a": 7.986, "b": 8.369, "c": 10.934, "alpha": 82.21, "beta": 71.52, "gamma": 74.52}, "sites": [["C", "2i", 0.0923, 0.3457, 0.1966], ["C", "2i", 0.1372, 0.4663, 0.2528], ["C", "2i", 0.1442, 0.3391, 0.0655], ["C", "2i", 0.2416, 0.5766, 0.1688], ["C", "2i", 0.2398, 0.4525, 0.9843], ["C", "2i", 0.2875, 0.5699, 0.0343], ["H", "2i", 0.0171, 0.2604, 0.2589], ["H", "2i", 0.1105, 0.2472, 0.0224], ["H", "2i", 0.275, 0.4473, 0.8806], ["H", "2i", 0.3597, 0.6567, 0.9712], ["N", "2i", 0.0788, 0.4812, 0.3795], ["Te", "2i", 0.1405, 0.6469, 0.4579], ["Te", "2i", 0.3677, 0.9828, 0.6857], ["S", "2i", 0.3032, 0.7141, 0.2368], ["Cl", "2i", 0.0616, 1.0019, 0.8156], ["Cl", "2i", 0.2583, 0.0155, 0.4566], ["Cl", "2i", 0.3053, 0.294, 0.6775], ["Cl", "2i", 0.4126, 0.6738, 0.6834], ["Cl", "2i", 0.4632, 0.9521, 0.8752]], "relaxed_in": "r²SCAN+rVV10", "starting_structure": "a measured one from the Crystallography Open Database"}, "values": {"mean_charges_e": {"C": 0.06, "H": 0.1, "N": -1.29, "Te": 1.61, "S": 0.03, "Cl": -0.54}, "charges_of_unlike_sites_e": {"C1": -0.01, "C2": 0.6, "C3": 0.0, "C4": -0.24, "C5": -0.02, "C6": 0.01, "Te1": 1.37, "Te2": 1.85, "Cl1": -0.48, "Cl2": -0.6, "Cl3": -0.57, "Cl4": -0.57, "Cl5": -0.48}, "mean_basin_volumes_Å3": {"C": 10.7, "H": 6.1, "N": 13.7, "Te": 23.0, "S": 25.1, "Cl": 31.9}}, "ground_state": {"method": "r²SCAN+rVV10", "program": "our DFT code", "energy_above_hull_meV_per_atom": 222, "magnetic_order": "none"}, "notes_on_the_results": {"notes": ["The remaining notes are on the crystal's structure and ground state.", "In our tests on crystals of molecules, so narrow a gap in r²SCAN+rVV10 was typically 25 to 40% narrower than HSE06's, which may itself be too narrow."]}, "run_times": {"this_property": ["Our DFT code, r²SCAN+rVV10 single point with Bader charges (38 atoms, 75 k-points): 50 s on 16 vCPUs (Intel Xeon)."]}}